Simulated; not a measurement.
{"formula": "SmGaSb2", "space_group": "C222_1", "property": "electric field gradients and quadrupole couplings", "method": {"name": "r²SCAN+rVV10", "program": "our DFT code", "known_error": "In our tests on 74 crystals, 83 quadrupole couplings of various elements lay typically 10% from the measured ones, and within 25% four times in five, though small ones can be far off."}, "notes": ["The gradients are for atoms at rest. Vzz is the tensor's principal value of largest size. A coupling is the size of eQVzz/h, for the isotope's tabulated quadrupole moment Q (Stone, IAEA, INDC(NDS)-0833, 2021). A site's number counts its element's sites in the structure's order.", "Spin–orbit coupling is left out, which can move the gradients at and beside Sb. In our tests it moved some heavy elements' by next to nothing, and Bi's in Bi₂Se₃ by over half.", "In our tests on five metals of lanthanides with 4f in the core, each relaxed in both codes, our DFT code's and VASP's gradients at atoms other than the lanthanide and Pt differed by up to a quarter, and small ones and their asymmetries by more.", "Any hyperfine field from the 4f moments of Sm is left out.", "The remaining notes are on the crystal's structure and ground state.", "Sm is calculated as trivalent, with its 4f electrons held in the core, so their moment and levels are left out. Its PAW file is pslibrary's, regenerated with an added f projector that was set by agreement with VASP.", "The ground state's values with spin–orbit coupling are our DFT code's without it, plus the changes that VASP finds in r²SCAN, since our DFT code can't add it with our PAW files that hold 4f electrons in the core."], "caution": "Some of these results are doubtful; see the notes after them.", "values": {"sites": {"Sm": {"Vzz_1e21_V_per_m2": null}, "Ga": {"Vzz_1e21_V_per_m2": -6.61, "asymmetry": 0.23, "isotope": "69Ga", "quadrupole_coupling_size_MHz": 27.3, "highest_NQR_line_MHz": 13.8}, "Sb1": {"Vzz_1e21_V_per_m2": -14.2, "asymmetry": 0.24, "Vzz_axis": "at 88° to its shortest bond (to Ga)", "isotope": "121Sb", "quadrupole_coupling_size_MHz": 187, "highest_NQR_line_MHz": 55.4}, "Sb2": {"Vzz_1e21_V_per_m2": -40.0, "asymmetry": 0.03, "Vzz_axis": "along b", "isotope": "121Sb", "quadrupole_coupling_size_MHz": 525, "highest_NQR_line_MHz": 157}}}, "structure": {"cell": {"a": 4.28, "b": 22.235, "c": 4.34}, "sites": [["Sm", "4b", 0, 0.1373, 0.25], ["Ga", "4a", 0.1522, 0, 0], ["Sb", "4b", 0, 0.4094, 0.25], ["Sb", "4b", 0, 0.7505, 0.25]], "relaxed_in": "r²SCAN+rVV10", "starting_structure": "a measured one from the Crystallography Open Database"}, "ground_state": {"method": "r²SCAN+rVV10", "program": "our DFT code", "energy_above_hull_meV_per_atom": 55, "magnetic_order_without_4f_moments": "none"}, "notes_on_the_results": {"notes": ["In 10²¹ V/m², Vzz comes out as +3.4 (asymmetry 0.82) at Sm. That isn't given as a value, since the 4f electrons are frozen as a round shell, which leaves out their own gradient.", "By Löwdin's projections, Sb1's p orbital along the axis of Vzz holds 1.31 electrons, and the two across it 1.15 each on average; Sb2's p orbital along the axis of Vzz holds 1.39 electrons, and the two across it 1.00 each on average. These counts move charge from anions to cations, so they compare only between sites with like neighbours, and to about 0.03 electron. In our tests such counts followed large changes of a gradient, but not always those of about 10%.", "At Ga, a coarser mesh of k-points may change the gradient by up to a quarter, or by 0.04 × 10²¹ V/m² where it is small.", "Where the asymmetry is near 1, Vzz's sign and axis say little."]}, "run_times": {"this_property": ["Our DFT code, r²SCAN+rVV10 single point with electric field gradients, 2 runs (8 atoms): 23 s (900 k-points) and 40 s (1,980 k-points) on 16 vCPUs (AMD EPYC).", "Our DFT code, r²SCAN+rVV10 single point (8 atoms, 480 k-points): 19 s on 16 vCPUs (AMD EPYC).", "Together these used 22 vCPU-minutes."]}}